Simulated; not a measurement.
{"material": "amorphous SiO₂/largely crystalline HfO₂ with an oxide layer of 75% Zr and 25% Ta", "family": "dipole layers between amorphous silica and largely crystalline hafnia", "design": {"dopant": "Zr", "codopant": "Ta", "share": 25}, "added_cations_1e14_per_cm2": {"Ta": 1.81, "Zr": 5.44}, "method": "Learned potentials made this structure. NEP89 quenched the two films, and PET-MAD relaxed them, and then, with every mass set to 25 u, melted the middle of the stack at 5000 K, held it at 3200 K for 4.5 ps, cooled it to 1400 K in 9 ps and then to 100 K, and relaxed it. r²SCAN at 500 eV (PAW, Γ point, dipole correction) then relaxed it for up to 12 steps, towards 0.12 eV/Å. Atoms tagged 0 stayed where the potentials put them, and those tagged 2 moved as one body. The undoped stacks' and crystalline oxides' values were calculated beforehand in the DFT code, with the same PAW files. A threshold shift is the vacuum step of a blank, which is the same stack with a layer of HfO₂, less this stack's.", "check_against_measurements": "This method missed its check: for six elements, differences between mean shifts were 0.32 V off, where 0.25 was allowed and predicting no change gives 0.44. That supports a large change's direction, and not its size. The other quantities are unchecked. No measured shift was compared for Zr.", "limits": "There is no silicon channel, gate metal or fixed charge, and the layer was put at the interface by hand. The potentials have no explicit long-range electrostatics. PET-MAD's energies favour large dipoles more than r²SCAN's do, so it probably exaggerates differences between layers. The slab's free faces can set its gap. The melt's height is fixed by an assumed volume for each oxide, which the added thickness mostly repeats.", "note": "This is one small glass. Its step scatters from glass to glass by 0.6 to 1.2 V, depending on the layer, so only the mean of many is a prediction. A state's shares are as the DFT code divides it among the atoms, and another division would give other shares.", "zero_of_the_shifts": "The blank only adds HfO₂ to HfO₂, which should shift nothing, yet its vacuum step lies 0.26 ± 0.05 V from that of the stack with no layer, for an unknown cause. So the zero of these shifts is unsure by about that much, and those from the blank were mostly more negative than the measured ones. This layer's mean shift is negative from the blank and positive from the stack with no layer, so the calculation doesn't show which way it moves a threshold.", "threshold_shift_of_all_cells_V": {"mean": -0.126, "standard_error": 0.059, "cells": 127, "mean_from_the_stack_with_no_layer": 0.139}, "r2SCAN": {"vacuum_step_hafnia_less_silica_eV": -1.298, "slab_gap_eV": 3.77, "highest_filled_state_shares": {"Si": 0.0, "O": 0.95, "Hf": 0.05, "Zr": 0.0, "Ta": 0.0}, "lowest_empty_state_shares": {"Si": 0.01, "O": 0.31, "Hf": 0.03, "Zr": 0.62, "Ta": 0.04}, "threshold_shift_V": -0.723, "largest_force_left_eV_per_angstrom": 0.205, "dopants": {"Ta": {"effective_coordination_number": 4.89, "oxygen_bond_angstrom": 1.933, "share_of_its_oxygens_on_Si": 0.0, "share_of_its_oxygens_on_Hf": 0.73}, "Zr": {"effective_coordination_number": 5.06, "oxygen_bond_angstrom": 2.082, "share_of_its_oxygens_on_Si": 0.38, "share_of_its_oxygens_on_Hf": 0.42}}, "Si_O_Si_bridges": 42, "oxygens_on_one_Si": 12, "O_O_bonds": 0}, "structure_from_the_learned_potentials": {"cell_angstrom": [10.5, 10.5, 29.0], "elements": "Si O O Si O O Si O O O O O O O O O O O Si Si O Si O O O O Si Si O O Si O O Si Si O Si O Si Si O O O O Si Si O O O O O O O Si Si O O O Si Si Si O O Si O O O Si O O O Si O Hf Hf O Hf O O O Hf O O Hf O O O O O O Hf Hf Hf O O O O Hf O Hf Hf O O Hf Hf O O Hf O Hf Hf O Hf O Hf O Hf O O O O O Hf O O Hf O O O Hf O O O O O O O O O O O Hf O Hf O O O O O Zr O Zr Zr O O Zr Zr O O O Ta Ta Zr O O O O O O", "tags": "1101100101110010011011110110010001000101000001111001001000110110100010101112221221122122211212112222111212211222211211112211221211212112212211121111111111111111111111111", "positions_angstrom": [[5.088, 9.571, 10.963], [3.536, 6.649, 9.705], [6.627, 9.704, 5.287], [9.586, 2.613, 11.886], [7.619, 6.241, 12.157], [6.718, 4.893, 7.481], [4.509, 2.993, 8.194], [5.873, 2.966, 9.102], [7.6, 8.615, 7.579], [9.244, 9.987, 14.033], [4.085, 5.8, 12.291], [6.417, 9.362, 10.056], [5.556, 5.339, 5.144], [1.045, 4.351, 5.804], [3.996, 9.996, 9.832], [8.348, 3.036, 8.144], [1.243, 9.675, 5.418], [7.725, 4.746, 9.974], [0.396, 7.492, 11.432], [0.204, 8.68, 6.194], [4.408, 8.252, 11.614], [9.023, 0.515, 15.26], [2.537, 0.797, 12.873], [0.563, 8.757, 10.425], [4.457, 6.346, 7.263], [8.418, 1.494, 12.096], [3.487, 6.942, 11.304], [7.862, 9.688, 6.364], [9.864, 2.401, 6.107], [9.941, 6.305, 10.823], [4.021, 10.445, 8.303], [7.293, 3.114, 5.696], [2.915, 6.08, 5.17], [0.792, 2.214, 9.523], [3.371, 5.82, 8.326], [4.822, 3.277, 6.614], [7.117, 3.914, 8.724], [8.895, 9.766, 9.491], [1.555, 5.878, 6.06], [8.311, 6.092, 10.686], [3.652, 4.265, 8.743], [3.831, 10.454, 5.183], [1.917, 5.953, 7.641], [3.85, 1.557, 8.393], [6.113, 4.17, 6.142], [2.049, 2.21, 12.233], [7.84, 7.274, 9.714], [10.218, 7.887, 12.849], [5.413, 0.161, 12.145], [1.891, 1.73, 6.036], [5.171, 9.845, 7.322], [2.033, 2.318, 10.594], [8.015, 0.734, 6.852], [0.844, 2.901, 6.54], [10.124, 8.626, 14.285], [9.223, 9.119, 5.686], [2.683, 10.059, 7.468], [0.941, 3.118, 8.154], [10.486, 9.657, 9.214], [7.652, 8.77, 9.201], [2.395, 0.167, 5.981], [1.919, 7.031, 11.715], [9.35, 7.767, 15.411], [8.362, 2.306, 6.673], [0.606, 0.646, 9.156], [4.749, 7.971, 5.264], [0.517, 7.113, 5.802], [4.431, 6.442, 5.649], [9.986, 2.726, 10.324], [0.293, 8.938, 7.801], [0.488, 2.388, 12.698], [5.069, 9.499, 5.723], [7.379, 4.189, 16.673], [6.404, 2.084, 19.734], [8.901, 0.097, 18.492], [3.664, 9.063, 22.037], [4.782, 7.315, 22.326], [6.147, 0.312, 23.798], [5.062, 9.105, 18.145], [3.663, 5.568, 22.038], [4.78, 0.314, 22.323], [3.85, 8.918, 14.786], [4.951, 0.305, 20.102], [7.445, 9.057, 23.427], [3.664, 2.066, 22.036], [10.383, 9.107, 18.095], [8.915, 5.561, 22.038], [6.191, 2.058, 21.84], [8.589, 0.308, 23.849], [2.364, 2.494, 18.366], [2.504, 7.881, 15.823], [2.197, 9.062, 23.431], [3.861, 7.121, 18.667], [3.34, 3.816, 23.85], [4.205, 6.806, 16.575], [2.266, 0.193, 19.584], [8.589, 3.806, 23.847], [4.779, 3.816, 22.324], [8.594, 7.31, 23.855], [7.442, 2.057, 23.424], [3.772, 0.119, 18.244], [7.952, 8.674, 18.718], [2.344, 6.068, 14.648], [2.194, 2.064, 23.426], [9.137, 7.545, 17.387], [0.898, 3.814, 23.8], [8.916, 9.057, 22.037], [1.101, 8.96, 19.682], [2.595, 5.25, 18.675], [10.033, 7.309, 22.329], [10.029, 3.809, 22.324], [0.945, 9.052, 21.846], [7.444, 5.558, 23.427], [3.079, 3.305, 12.867], [6.287, 9.132, 19.755], [3.346, 7.316, 23.857], [1.004, 1.884, 19.776], [10.272, 7.395, 20.222], [7.502, 0.364, 19.932], [5.088, 1.82, 17.945], [6.193, 9.056, 21.842], [6.152, 7.31, 23.8], [3.989, 3.826, 18.364], [0.154, 3.947, 16.94], [6.148, 3.812, 23.798], [2.194, 5.564, 23.43], [2.244, 7.319, 19.906], [0.941, 2.058, 21.842], [7.762, 3.537, 19.777], [0.783, 5.738, 19.667], [6.192, 5.559, 21.842], [4.779, 3.865, 16.368], [0.942, 5.558, 21.844], [0.1, 3.795, 20.009], [4.804, 3.406, 20.1], [3.34, 0.315, 23.848], [8.914, 2.057, 22.034], [7.256, 6.9, 16.844], [0.903, 7.309, 23.805], [0.898, 0.314, 23.799], [10.277, 0.242, 20.193], [8.886, 3.725, 18.202], [5.055, 7.527, 20.198], [10.03, 0.308, 22.324], [9.646, 5.164, 14.668], [5.811, 5.572, 14.61], [2.872, 0.762, 16.343], [5.242, 5.484, 18.389], [7.65, 1.888, 17.818], [6.319, 2.384, 16.308], [5.311, 1.274, 14.811], [3.842, 4.789, 13.916], [6.708, 1.501, 13.074], [8.538, 10.21, 16.56], [2.628, 8.723, 17.765], [1.281, 2.194, 16.517], [7.765, 4.968, 13.612], [6.378, 3.402, 13.331], [0.881, 6.658, 16.728], [8.94, 3.967, 12.438], [0.742, 5.158, 15.567], [5.887, 5.736, 16.542], [3.602, 0.27, 14.448], [2.032, 3.641, 15.329], [7.827, 1.588, 14.898], [1.12, 8.946, 14.842], [10.405, 1.312, 15.487], [10.221, 1.824, 18.196], [9.485, 5.737, 18.387]]}, "structure_after_r2SCAN": {"cell_angstrom": [10.5, 10.5, 29.0], "elements": "Si O O Si O O Si O O O O O O O O O O O Si Si O Si O O O O Si Si O O Si O O Si Si O Si O Si Si O O O O Si Si O O O O O O O Si Si O O O Si Si Si O O Si O O O Si O O O Si O Hf Hf O Hf O O O Hf O O Hf O O O O O O Hf Hf Hf O O O O Hf O Hf Hf O O Hf Hf O O Hf O Hf Hf O Hf O Hf O Hf O O O O O Hf O O Hf O O O Hf O O O O O O O O O O O Hf O Hf O O O O O Zr O Zr Zr O O Zr Zr O O O Ta Ta Zr O O O O O O", "tags": "1101100101110010011011110110010001000101000001111001001000110110100010101112221221122122211212112222111212211222211211112211221211212112212211121111111111111111111111111", "positions_angstrom": [[5.074, 9.481, 10.913], [3.573, 6.654, 9.678], [6.627, 9.704, 5.287], [9.504, 2.374, 11.8], [7.824, 6.12, 12.168], [6.718, 4.893, 7.481], [4.509, 2.993, 8.194], [5.873, 2.964, 9.107], [7.6, 8.615, 7.579], [9.225, 9.772, 13.744], [4.118, 5.605, 12.165], [6.421, 9.346, 10.039], [5.556, 5.339, 5.144], [1.045, 4.351, 5.804], [3.976, 9.937, 9.812], [8.348, 3.036, 8.144], [1.243, 9.675, 5.418], [7.72, 4.722, 9.976], [0.457, 7.359, 11.301], [0.204, 8.68, 6.194], [4.448, 8.155, 11.594], [9.018, 0.377, 14.894], [2.399, 0.585, 12.618], [0.612, 8.675, 10.366], [4.457, 6.346, 7.263], [8.438, 1.124, 11.827], [3.538, 6.826, 11.287], [7.862, 9.688, 6.364], [9.864, 2.401, 6.107], [10.03, 6.174, 10.627], [4.021, 10.445, 8.303], [7.293, 3.114, 5.696], [2.915, 6.08, 5.17], [0.752, 2.203, 9.488], [3.371, 5.82, 8.326], [4.822, 3.277, 6.614], [7.117, 3.914, 8.724], [8.91, 9.73, 9.504], [1.555, 5.878, 6.06], [8.387, 6.046, 10.644], [3.652, 4.265, 8.743], [3.831, 10.454, 5.183], [1.917, 5.953, 7.641], [3.85, 1.557, 8.393], [6.113, 4.17, 6.142], [2.01, 2.072, 12.115], [7.854, 7.257, 9.741], [10.188, 7.667, 12.673], [5.319, 0.117, 12.087], [1.891, 1.73, 6.036], [5.171, 9.845, 7.322], [2.013, 2.326, 10.508], [8.015, 0.734, 6.852], [0.844, 2.901, 6.54], [10.075, 8.421, 14.086], [9.223, 9.119, 5.686], [2.683, 10.059, 7.468], [0.941, 3.118, 8.154], [10.496, 9.629, 9.219], [7.669, 8.746, 9.202], [2.395, 0.167, 5.981], [1.965, 6.922, 11.666], [9.309, 7.547, 15.206], [8.362, 2.306, 6.673], [0.589, 0.626, 9.16], [4.749, 7.971, 5.264], [0.517, 7.113, 5.802], [4.431, 6.442, 5.649], [9.935, 2.708, 10.28], [0.293, 8.938, 7.801], [0.445, 2.318, 12.594], [5.069, 9.499, 5.723], [7.453, 4.198, 16.093], [6.393, 2.021, 19.294], [8.894, 0.001, 18.082], [3.602, 8.947, 21.575], [4.719, 7.199, 21.864], [6.084, 0.196, 23.336], [5.276, 9.341, 17.553], [3.6, 5.452, 21.576], [4.717, 0.198, 21.862], [3.859, 8.765, 14.437], [4.895, 0.228, 19.676], [7.383, 8.941, 22.965], [3.602, 1.95, 21.574], [10.42, 9.052, 17.651], [8.852, 5.445, 21.576], [6.128, 1.942, 21.378], [8.527, 0.192, 23.387], [2.401, 2.286, 17.94], [2.554, 7.792, 15.525], [2.134, 8.946, 22.969], [3.749, 6.828, 18.351], [3.278, 3.7, 23.388], [4.254, 6.777, 16.334], [2.252, 0.072, 19.189], [8.527, 3.69, 23.386], [4.717, 3.7, 21.862], [8.532, 7.194, 23.393], [7.379, 1.941, 22.962], [3.794, 0.073, 17.812], [8.014, 8.612, 18.435], [2.469, 5.949, 14.471], [2.132, 1.948, 22.964], [9.171, 7.412, 17.204], [0.836, 3.698, 23.338], [8.854, 8.941, 21.575], [1.126, 8.849, 19.238], [2.57, 5.025, 18.346], [9.971, 7.193, 21.867], [9.967, 3.693, 21.863], [0.883, 8.936, 21.385], [7.382, 5.442, 22.965], [3.181, 3.002, 12.767], [6.248, 9.089, 19.266], [3.283, 7.2, 23.395], [1.009, 1.724, 19.349], [10.203, 7.284, 19.681], [7.461, 0.314, 19.48], [5.104, 1.819, 17.501], [6.13, 8.94, 21.381], [6.09, 7.194, 23.338], [3.985, 3.646, 17.918], [0.222, 3.793, 16.594], [6.086, 3.696, 23.336], [2.131, 5.448, 22.968], [2.163, 7.139, 19.554], [0.878, 1.942, 21.38], [7.76, 3.444, 19.366], [0.732, 5.594, 19.212], [6.13, 5.443, 21.38], [4.771, 3.862, 15.906], [0.88, 5.442, 21.382], [0.05, 3.64, 19.549], [4.747, 3.284, 19.681], [3.278, 0.199, 23.386], [8.851, 1.941, 21.572], [7.252, 6.876, 16.703], [0.84, 7.193, 23.343], [0.836, 0.198, 23.337], [10.254, 0.121, 19.763], [8.94, 3.556, 17.816], [4.991, 7.489, 19.691], [9.968, 0.192, 21.863], [9.837, 5.038, 14.289], [5.897, 5.712, 14.357], [2.926, 0.636, 15.872], [5.222, 5.29, 18.052], [7.662, 1.886, 17.354], [6.335, 2.369, 15.827], [5.452, 1.055, 14.531], [4.008, 4.506, 13.792], [6.74, 1.564, 12.788], [8.455, 10.131, 16.188], [2.728, 8.611, 17.507], [1.314, 2.017, 16.101], [7.815, 4.893, 13.673], [6.118, 3.353, 13.537], [0.965, 6.502, 16.593], [8.515, 3.477, 12.466], [0.862, 5.071, 15.31], [5.934, 5.729, 16.269], [3.756, 0.104, 13.985], [2.138, 3.549, 15.067], [7.905, 1.523, 14.501], [1.065, 8.735, 14.641], [10.423, 1.135, 15.106], [10.25, 1.663, 17.759], [9.432, 5.541, 17.998]]}, "run_times": ["melt and quench of 2 cells with the learned potential PET-MAD, 64 runs (169 atoms): 3,575 to 5,745 s each on 4 vCPUs (AMD EPYC).", "r²SCAN relaxation, 128 runs (169 atoms): 101 to 1,097 s each on 16 vCPUs (AMD EPYC, Intel Xeon).", "HSE06 single point, 4 runs (169 atoms): 649 to 826 s each on 16 vCPUs (AMD EPYC, Intel Xeon)."]}